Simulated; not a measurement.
{"formula": "HfRhPdZn", "space_group": "F-43m", "property": "Bader charges", "method": {"name": "r²SCAN, with Bader's analysis of the density", "program": "our DFT code", "known_error": "In our tests on over 100 crystals, our DFT code's and VASP's mean charges of an element differed by 0.01 e in the median, and by about 0.3 e at most, in perchlorates, where our DFT code's match a calculation with all the electrons."}, "notes": ["A Bader charge is not an oxidation state: in a salt it's usually smaller, and in an alloy it also counts how the atoms share the space.", "Our own script averages the atoms' charges, and gives any maximum of the density on a bond between two like atoms of a non-metal or metalloid to those atoms.", "Electrons between the atoms, as in an electride, count as an atom's unless the density has a maximum there.", "The values leave out spin–orbit coupling."], "values": {"mean_charges_e": {"Hf": 1.77, "Rh": -1.1, "Pd": -0.9, "Zn": 0.24}, "mean_basin_volumes_Å3": {"Hf": 12.5, "Rh": 19.2, "Pd": 18.2, "Zn": 12.4}}, "structure": {"cell": {"a": 6.293}, "sites": [["Hf", "4a", 0, 0, 0], ["Rh", "4c", 0.25, 0.25, 0.25], ["Pd", "4d", 0.75, 0.75, 0.75], ["Zn", "4b", 0.5, 0.5, 0.5]], "relaxed_in": "r²SCAN", "starting_structure": "a calculated one from the Open Quantum Materials Database"}, "ground_state": {"method": "r²SCAN", "program": "our DFT code", "energy_above_hull_meV_per_atom": 51, "magnetic_order": "none"}, "run_times": {"this_property": ["Our DFT code, r²SCAN single point with Bader charges (4 atoms, 15×15×15 k-mesh): 13 s on 4 vCPUs (Intel Xeon)."]}}